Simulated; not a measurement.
{"formula": "LiCuP4O12", "space_group": "Cc", "property": "relaxed structure and formation energy", "method": {"name": "r²SCAN", "program": "dft", "known_error": "On oxides and halides in our tests, it missed measured formation enthalpies by 0.07 eV per atom and volumes by 1% on average. Its competing phases and elements may have used any of our builds. Put on one zero, their energies agreed within 0.13 meV per atom in nine of ten, but about one magnetic run in fifty ended in another state."}, "notes": ["The hull is built from a list of measured and predicted phases of these elements, in the same method. Most of those were relaxed by a learned potential and then loosely by DFT, which in a few left the potential's cell as it was.", "In our tests the cohesive energies of 22 transition metals missed by 0.4 eV per atom on average, and a compound carries its elements' errors in proportion.", "A label such as P1 counts that element's sites, in the structure's order.", "The formation energy is relative to bcc Li, fcc Cu, black P (measured enthalpies usually start from red P or else from white P, which lies higher) and O₂ molecules.", "The relaxed crystal is itself among the listed phases, one from the Materials Project.", "In our tests on oxides and fluorides of Cu or Ag that is beyond divalent, the gap in r²SCAN was typically 45 to 65% narrower than HSE06's, which may itself be too wide."], "structure": {"cell": {"a": 9.28, "b": 12.728, "c": 7.637, "beta": 95.9}, "sites": [["Li", "4a", -0.0021, 0.159, 0.008], ["Cu", "4a", 0.1598, 0.3629, 0.4207], ["P", "4a", 0.0335, 0.4171, 0.9872], ["P", "4a", 0.0547, 0.1571, 0.5841], ["P", "4a", 0.2496, 0.1456, 0.3246], ["P", "4a", 0.3054, 0.425, 0.8355], ["O", "4a", 0.0081, 0.3511, 0.1391], ["O", "4a", 0.0339, 0.2665, 0.5025], ["O", "4a", 0.0615, 0.4671, 0.5247], ["O", "4a", 0.0697, 0.1454, 0.7755], ["O", "4a", 0.163, 0.3697, 0.8899], ["O", "4a", 0.1609, 0.1175, 0.1625], ["O", "4a", 0.1858, 0.1028, 0.4984], ["O", "4a", 0.276, 0.4574, 0.318], ["O", "4a", 0.2875, 0.2621, 0.3586], ["O", "4a", 0.3499, 0.3748, 0.6761], ["O", "4a", 0.4021, 0.0886, 0.3347], ["O", "4a", 0.4178, 0.4104, 0.0037]], "relaxed_in": "r²SCAN", "before_relaxation": {"source": "a calculated one from the Materials Project", "space_group": "Cc", "cell": {"a": 9.358, "b": 13.071, "c": 7.812, "beta": 95.52}, "sites": [["Li", "4a", 0, 0.1536, 0], ["Cu", "4a", 0.1616, 0.3643, 0.4247], ["P", "4a", 0.032, 0.4186, 0.9876], ["P", "4a", 0.0547, 0.1604, 0.5805], ["P", "4a", 0.2523, 0.1514, 0.3237], ["P", "4a", 0.3071, 0.4247, 0.8425], ["O", "4a", 0.0081, 0.3569, 0.1414], ["O", "4a", 0.0331, 0.2682, 0.502], ["O", "4a", 0.0578, 0.4671, 0.5218], ["O", "4a", 0.0769, 0.1474, 0.7687], ["O", "4a", 0.1611, 0.3721, 0.889], ["O", "4a", 0.1706, 0.1307, 0.1569], ["O", "4a", 0.1786, 0.104, 0.4856], ["O", "4a", 0.2842, 0.4587, 0.3316], ["O", "4a", 0.2936, 0.2637, 0.3711], ["O", "4a", 0.3561, 0.3785, 0.685], ["O", "4a", 0.4018, 0.0913, 0.3373], ["O", "4a", 0.4129, 0.4035, 0.0116]]}}, "values": {"formation_energy_eV_per_atom": -2.044, "energy_above_hull_meV_per_atom": 47, "cohesive_energy_eV_per_atom": 4.99, "band_gap_eV": 0.97, "gap_is_direct": true, "least_direct_gap_eV": 0.97, "density_g_per_cm3": 2.86, "volume_Å3_per_atom": 12.46, "magnetic_order": "none", "dimensions_of_bonding": 3, "is_polar": true, "nearest_neighbours_Å": {"P–O": 1.46, "Cu–O": 1.84, "Li–O": 1.9}, "neighbours": {"Li": "5 O (3 at 1.90 to 2.02 and 2 at 2.38 to 2.64 Å) [1 more O at 2.82 Å]", "Cu": "6 O (4 at 1.84 to 1.85 and 2 at 2.45 to 2.50 Å)", "P1, P2, P3 and P4": "4 O at 1.46 to 1.60 Å", "O1": "1 P at 1.47 Å, 1 Cu at 2.45 Å and 1 Li at 2.64 Å", "O2, O3 and O8": "1 P at 1.52 to 1.53 Å and 1 Cu at 1.84 to 1.85 Å (P–O–Cu 133 to 135°)", "O4 and O6": "1 P at 1.46 Å and 1 Li at 1.90 to 1.97 Å", "O5, O7, O11 and O12": "2 P at 1.58 to 1.60 Å (124 to 144° apart)", "O9": "1 P at 1.54 Å, 1 Cu at 1.84 Å (P–O–Cu 125°) and 1 Li at 2.38 Å", "O10": "1 P at 1.47 Å, 1 Li at 2.02 Å and 1 Cu at 2.50 Å"}, "shortest_distances_of_other_pairs_Å": {"Li–Cu": 3.15}, "lowest_mixture_of_other_formulas": [{"formula": "LiCuP3O9", "space_group": "P2_12_12_1", "share_of_atoms": 0.778, "formation_energy_eV_per_atom": -2.157, "structure_is_from": "the Materials Project"}, {"formula": "P2O5", "space_group": "Pnma", "share_of_atoms": 0.194, "formation_energy_eV_per_atom": -2.118, "structure_is_from": "the Materials Project"}, {"formula": "O2", "space_group": "C2/m", "share_of_atoms": 0.028, "formation_energy_eV_per_atom": -0.028, "structure_is_from": "the Materials Project"}], "energy_above_that_mixture_meV_per_atom": 47}, "notes_on_the_results": {"notes": ["DFT reaches this structure both by itself and after a learned potential has taken the relaxation's first steps. No distortion of lower symmetry was looked for, except any that an order of spins or orbitals brings, so the crystal may be unstable against one.", "Through its 5 O, Li shares an edge with 1 Cu, and corners with 1 Cu and 5 P. Through its 6 O, Cu shares an edge with 1 Li, and corners with 1 Li and 6 P. Through their 4 O, P1 and P4 each share corners with 1 Li, 2 Cu and 2 P (P–O–P 130 to 144°). Through its 4 O, P2 shares corners with 1 Li, 1 Cu and 2 P (P–O–P 124 to 144°). Through its 4 O, P3 shares corners with 2 Li, 1 Cu and 2 P (P–O–P 124 to 132°).", "Learned potentials relaxed some other structures of this formula and put them higher, and DFT didn't calculate them, so one may still be lower. Of those with another symmetry than this one, the nearest are in space groups P2_12_12_1 and P1, and are estimated to lie about 15 and 30 meV per atom higher.", "No moments survive from a start with parallel spins.", "The band gap is direct, at Γ. The valence bands are as high at a point near k = (0.3, 0, −0.02), to within 0.01 eV. The conduction bands are as low at a point near k = (0.01, 0.2, 0.01), to within 0.01 eV. Here k is in the reciprocal axes of the conventional cell."]}, "run_times": {"relaxation_and_ground_state": ["The learned potential PET-MAD, first guess at the structure, which DFT may not use (36 atoms): 21 s on 4 vCPUs (Intel Xeon).", "r²SCAN single point, 5 runs (36 atoms): from 28 s to 71 s (both of those: 3×3×3 k-mesh, spin-polarised) on 16 vCPUs (Intel Xeon), summing to 4.0 min.", "r²SCAN relaxation, 2 runs (36 atoms): 37 s (48 k-points, 9 steps) and 40 s (3×3×3 k-mesh, 8 steps) on 16 vCPUs (Intel Xeon).", "r²SCAN single point with band energies, 2 runs (36 atoms, 60 k-points): 38 s (bands at 38 k-points) and 59 s (bands at 113 k-points) on 16 vCPUs (Intel Xeon).", "Together these used 1.9 vCPU-hours."]}}